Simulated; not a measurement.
{"formula": "C19H14N2O4", "space_group": "P-1", "property": "electric field gradients and quadrupole couplings", "method": {"name": "r²SCAN+rVV10", "program": "dft", "known_error": "In our tests on 74 crystals, 83 quadrupole couplings of various elements lay typically 10% from the measured ones, and within 25% four times in five, though small ones can be far off."}, "notes": ["The gradients are for atoms at rest. Vzz is the tensor's principal value of largest size. A coupling is the size of eQVzz/h, for the isotope's tabulated quadrupole moment Q (Stone, IAEA, INDC(NDS)-0833, 2021). A site's number counts its element's sites in the structure's order.", "Our tests had no ²H, and no ¹⁴N in a molecule. Where water or a CH₃, NH₃ or NH₄ group turns, a measured coupling is an average, and can be far smaller."], "caution": "Some of these results are doubtful; see the notes after them.", "structure": {"cell": {"a": 5.681, "b": 9.858, "c": 12.774, "alpha": 84.09, "beta": 88.83, "gamma": 77.96}, "sites": [["C", "2i", 0.026, 0.0313, 0.3028], ["C", "2i", 0.0106, 0.191, 0.5497], ["C", "2i", 0.0181, 0.414, 0.7308], ["C", "2i", 0.0372, 0.145, 0.2208], ["C", "2i", 0.0359, 0.2944, 0.7992], ["C", "2i", 0.1555, 0.7199, 0.1326], ["C", "2i", 0.1897, 0.4795, 0.2722], ["C", "2i", 0.2077, 0.814, 0.3998], ["C", "2i", 0.1933, 0.9729, 0.6412], ["C", "2i", 0.2123, 0.0891, 0.5692], ["C", "2i", 0.229, 0.92, 0.3255], ["C", "2i", 0.2584, 0.6191, 0.511], ["C", "2i", 0.2511, 0.1348, 0.1535], ["C", "2i", 0.2708, 0.2408, 0.0804], ["C", "2i", 0.3157, 0.8593, 0.9912], ["C", "2i", 0.3651, 0.6135, 0.1343], ["C", "2i", 0.3797, 0.4937, 0.206], ["C", "2i", 0.4504, 0.3675, 0.9384], ["C", "2i", 0.4665, 0.2504, 0.0088], ["H", "2i", -0.0134, 0.9131, 0.0627], ["H", "2i", 0.122, 0.331, 0.0746], ["H", "2i", 0.1685, 0.4247, 0.6792], ["H", "2i", 0.1944, 0.211, 0.8011], ["H", "2i", 0.1975, 0.386, 0.3257], ["H", "2i", 0.2645, 0.5145, 0.4884], ["H", "2i", 0.2895, 0.4496, 0.938], ["H", "2i", 0.341, 0.6177, 0.5879], ["H", "2i", 0.3823, 0.0971, 0.532], ["H", "2i", 0.3969, 0.9175, 0.2837], ["H", "2i", 0.3941, 0.0435, 0.1607], ["H", "2i", 0.3758, 0.7967, 0.7188], ["H", "2i", 0.4493, 0.1118, 0.3628], ["H", "2i", 0.4577, 0.5867, 0.7939], ["O", "2i", -0.0101, 0.3101, 0.4846], ["O", "2i", 0.1306, 0.7503, 0.7936], ["O", "2i", 0.2793, 0.969, 0.9308], ["O", "2i", 0.3748, 0.6959, 0.4326], ["N", "2i", 0.1435, 0.8364, 0.0634], ["N", "2i", 0.3885, 0.8654, 0.6548]], "relaxed_in": "r²SCAN+rVV10", "starting_structure": "a measured one from the Crystallography Open Database"}, "values": {"sites": {"C1": {"Vzz_1e21_V_per_m2": 0.7, "asymmetry": 0.48}, "C2": {"Vzz_1e21_V_per_m2": -3.81, "asymmetry": 0.23}, "C3": {"Vzz_1e21_V_per_m2": 3.14, "asymmetry": 0.11}, "C4": {"Vzz_1e21_V_per_m2": 3.96, "asymmetry": 0.32}, "C5": {"Vzz_1e21_V_per_m2": 2.17, "asymmetry": 0.38}, "C6": {"Vzz_1e21_V_per_m2": -2.9, "asymmetry": 0.53}, "C7": {"Vzz_1e21_V_per_m2": 2.66, "asymmetry": 0.16}, "C8": {"Vzz_1e21_V_per_m2": 3.1, "asymmetry": 1.0}, "C9": {"Vzz_1e21_V_per_m2": 2.7, "asymmetry": 0.84}, "C10": {"Vzz_1e21_V_per_m2": 0.74, "asymmetry": 0.22}, "C11": {"Vzz_1e21_V_per_m2": 1.78, "asymmetry": 0.17}, "C12": {"Vzz_1e21_V_per_m2": -4.71, "asymmetry": 1.0}, "C13": {"Vzz_1e21_V_per_m2": 2.61, "asymmetry": 0.41}, "C14": {"Vzz_1e21_V_per_m2": 3.63, "asymmetry": 0.42}, "C15": {"Vzz_1e21_V_per_m2": 2.84, "asymmetry": 0.77}, "C16": {"Vzz_1e21_V_per_m2": 2.13, "asymmetry": 0.25}, "C17": {"Vzz_1e21_V_per_m2": 3.19, "asymmetry": 0.25}, "C18": {"Vzz_1e21_V_per_m2": 3.76, "asymmetry": 0.15}, "C19": {"Vzz_1e21_V_per_m2": 2.01, "asymmetry": 0.54}, "H1": {"Vzz_1e21_V_per_m2": 2.33, "asymmetry": 0.24, "isotope": "2H", "quadrupole_coupling_size_MHz": 0.161, "highest_NQR_line_MHz": 0.13}, "H2": {"Vzz_1e21_V_per_m2": 2.78, "asymmetry": 0.04, "isotope": "2H", "quadrupole_coupling_size_MHz": 0.192, "highest_NQR_line_MHz": 0.146}, "H3": {"Vzz_1e21_V_per_m2": 2.88, "asymmetry": 0.06, "isotope": "2H", "quadrupole_coupling_size_MHz": 0.199, "highest_NQR_line_MHz": 0.152}, "H4": {"Vzz_1e21_V_per_m2": 2.88, "asymmetry": 0.08, "isotope": "2H", "quadrupole_coupling_size_MHz": 0.199, "highest_NQR_line_MHz": 0.153}, "H5": {"Vzz_1e21_V_per_m2": 2.88, "asymmetry": 0.07, "isotope": "2H", "quadrupole_coupling_size_MHz": 0.199, "highest_NQR_line_MHz": 0.153}, "H6": {"Vzz_1e21_V_per_m2": 2.58, "asymmetry": 0.07, "isotope": "2H", "quadrupole_coupling_size_MHz": 0.178, "highest_NQR_line_MHz": 0.137}, "H7": {"Vzz_1e21_V_per_m2": 2.8, "asymmetry": 0.06, "isotope": "2H", "quadrupole_coupling_size_MHz": 0.193, "highest_NQR_line_MHz": 0.148}, "H8": {"Vzz_1e21_V_per_m2": 2.57, "asymmetry": 0.06, "isotope": "2H", "quadrupole_coupling_size_MHz": 0.178, "highest_NQR_line_MHz": 0.136}, "H9": {"Vzz_1e21_V_per_m2": 2.91, "asymmetry": 0.09, "isotope": "2H", "quadrupole_coupling_size_MHz": 0.201, "highest_NQR_line_MHz": 0.155}, "H10": {"Vzz_1e21_V_per_m2": 2.94, "asymmetry": 0.07, "isotope": "2H", "quadrupole_coupling_size_MHz": 0.203, "highest_NQR_line_MHz": 0.156}, "H11": {"Vzz_1e21_V_per_m2": 2.93, "asymmetry": 0.06, "isotope": "2H", "quadrupole_coupling_size_MHz": 0.203, "highest_NQR_line_MHz": 0.155}, "H12": {"Vzz_1e21_V_per_m2": 3.22, "asymmetry": 0.15, "isotope": "2H", "quadrupole_coupling_size_MHz": 0.223, "highest_NQR_line_MHz": 0.175}, "H13": {"Vzz_1e21_V_per_m2": 3.72, "asymmetry": 0.15, "isotope": "2H", "quadrupole_coupling_size_MHz": 0.257, "highest_NQR_line_MHz": 0.203}, "H14": {"Vzz_1e21_V_per_m2": 2.74, "asymmetry": 0.08, "isotope": "2H", "quadrupole_coupling_size_MHz": 0.189, "highest_NQR_line_MHz": 0.145}, "O1": {"Vzz_1e21_V_per_m2": 16.5, "asymmetry": 0.86, "isotope": "17O", "quadrupole_coupling_size_MHz": 10.2, "highest_NQR_line_MHz": 2.77}, "O2": {"Vzz_1e21_V_per_m2": -15.8, "asymmetry": 0.17, "isotope": "17O", "quadrupole_coupling_size_MHz": 9.76, "highest_NQR_line_MHz": 2.91}, "O3": {"Vzz_1e21_V_per_m2": -13.3, "asymmetry": 0.59, "isotope": "17O", "quadrupole_coupling_size_MHz": 8.22, "highest_NQR_line_MHz": 2.33}, "O4": {"Vzz_1e21_V_per_m2": 17.5, "asymmetry": 0.99, "isotope": "17O", "quadrupole_coupling_size_MHz": 10.9, "highest_NQR_line_MHz": 2.88}, "N1": {"Vzz_1e21_V_per_m2": -4.6, "asymmetry": 0.73, "Vzz_axis": "at 89° to the line to its nearest atom, an H", "isotope": "14N", "quadrupole_coupling_size_MHz": 2.27, "highest_NQR_line_MHz": 2.12}, "N2": {"Vzz_1e21_V_per_m2": -7.38, "asymmetry": 0.46, "Vzz_axis": "at 79° to the line to its nearest atom, an H", "isotope": "14N", "quadrupole_coupling_size_MHz": 3.65, "highest_NQR_line_MHz": 3.16}}}, "ground_state": {"method": "r²SCAN+rVV10", "program": "dft", "energy_above_hull_meV_per_atom": 228, "magnetic_order": "none"}, "notes_on_the_results": {"notes": ["By Löwdin's projections, N1's p orbital along the axis of Vzz holds 1.51 electrons, and the two across it 1.26 each on average; N2's p orbital along the axis of Vzz holds 1.67 electrons, and the two across it 1.28 each on average. These counts move charge from anions to cations, so they compare only between sites with like neighbours, and to about 0.03 electron. In our tests such counts followed large changes of a gradient, but not always those of about 10%.", "Where the asymmetry is near 1, Vzz's sign and axis say little.", "The remaining notes are on the crystal's structure and ground state.", "In our tests on crystals of molecules, so narrow a gap in r²SCAN+rVV10 was typically 25 to 40% narrower than HSE06's, which may itself be too narrow."]}, "run_times": {"this_property": ["r²SCAN+rVV10 single point with electric field gradients (78 atoms, 60 k-points): 76 s on 16 vCPUs (Intel Xeon).", "r²SCAN+rVV10 single point (78 atoms, 60 k-points): 65 s on 16 vCPUs (Intel Xeon).", "Together these used 38 vCPU-minutes."]}}